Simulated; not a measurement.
{"formula": "S4I2O15", "space_group": "P1", "property": "large polarons", "method": {"name": "r²SCAN+rVV10, by Fröhlich's model and Feynman's solution of it, from the band masses, the Born charges and the vibrations at Γ, with the response to a field in r²SCAN", "program": "dft", "known_error": "In our tests on six simple semiconductors and halides, the electrons' coupling lay within 20% of the value that follows from measurements in five (listed by Devreese, arXiv:cond-mat/0004497) and was half of it in CuCl (whose measured phonon we took from memory), and holes, edges of d or f bands and compounds of Pb, Bi or Po weren't tested."}, "notes": ["Spin–orbit coupling is left out. Where an edge is made of the levels of I, other than s levels, it can change that carrier's mass severalfold, and the other values change with the mass.", "Masses are in electron masses, at the polar phonons' energy from each band edge, and α is the Fröhlich coupling. The model leaves out short-range forces, which can trap a carrier whatever its α.", "Here k is in the reciprocal vectors of the cell that is given.", "The remaining notes are on the crystal's structure and ground state.", "The gap in r²SCAN+rVV10 is typically 20 to 30% too narrow, by our tests."], "caution": "Some of these results are doubtful; see the notes after them.", "structure": {"cell": {"a": 5.309, "b": 6.693, "c": 8.983, "alpha": 96.04, "beta": 94.38, "gamma": 109.51}, "sites": [["S", "1a", 0, 0, 0], ["S", "1a", 0.162, 0.5359, 0.6264], ["S", "1a", 0.5729, 0.0429, 0.402], ["S", "1a", 0.815, 0.558, 0.046], ["I", "1a", 0.2999, 0.0287, 0.7165], ["I", "1a", 0.4944, 0.5532, 0.3293], ["O", "1a", 0.0551, 0.0684, 0.1579], ["O", "1a", 0.0734, 0.5507, 0.0235], ["O", "1a", 0.1487, 0.5391, 0.4578], ["O", "1a", 0.2467, 0.9646, 0.9402], ["O", "1a", 0.2985, 0.3954, 0.6731], ["O", "1a", 0.3236, 0.0275, 0.4791], ["O", "1a", 0.3864, 0.7648, 0.696], ["O", "1a", 0.4686, 0.8293, 0.2814], ["O", "1a", 0.5711, 0.3879, -0.0082], ["O", "1a", 0.6168, 0.2099, 0.3071], ["O", "1a", 0.7731, 0.7573, 0.9732], ["O", "1a", 0.7922, 0.0402, 0.5029], ["O", "1a", 0.8282, 0.6293, 0.2189], ["O", "1a", 0.8826, 0.1057, 0.9005], ["O", "1a", 0.9072, 0.5212, 0.674]], "relaxed_in": "r²SCAN+rVV10", "starting_structure": "a calculated one from the Materials Project"}, "values": {"electron_frohlich_coupling": 6.93, "electron_polaron_binding_meV": null, "electron_polaron_mass_m_e": null, "hole_frohlich_coupling": 5.96, "hole_polaron_binding_meV": null, "hole_polaron_mass_m_e": null, "mean_longitudinal_polar_phonon_meV": 54}, "ground_state": {"method": "r²SCAN+rVV10", "program": "dft", "energy_above_hull_meV_per_atom": 0, "magnetic_order": "none"}, "notes_on_the_results": {"notes": ["ε∞ is 3.21 and ε₀ is 8.63, and 1/ε∞ − 1/ε₀, as a mean over directions, is 0.186. The longitudinal polar modes that screen most lie between 20 and 145 meV. One mean stands for them only roughly.", "Electrons, at the zone-boundary point k = (−0.5, 0.5, 0.5): the conductivity mass is 1.3, and α uses ⟨√m⟩² = 4.5. Summed over the polar modes, α is 6.93, and with a mean phonon of 53 meV the length √(ħ/2mω) is 4.0 Å. The polaron is bound by 423 meV, and its mass is 140. With the band's anisotropy, the coupling adds to the polaron's mass, to first order, as α = 14.18 would in a round band. By direction and band, the masses run from about 0.44 to 110 or more, so one mass stands for them only roughly. The polaron's binding and mass count as no value, since so strongly coupled a carrier may well trap itself and hop, which a large polaron's model doesn't describe. Many carriers would lie further from the edge than the band was followed, so the conductivity mass and the polaron's mass are rough.", "Holes, at the zone-boundary point k = (0.5, 0, 0): the conductivity mass is 4.4, and α uses ⟨√m⟩² = 3.5. Summed over the polar modes, α is 5.96, and with a mean phonon of 54 meV the length √(ħ/2mω) is 4.5 Å. The polaron is bound by 361 meV, and its mass is 30. The polaron's binding and mass count as no value, since so strongly coupled a carrier may well trap itself and hop, which a large polaron's model doesn't describe.", "Each band within 0.12 eV of an edge is calculated out to 0.4 Å⁻¹ from it, and interpolated smoothly between the calculated directions. The conductivity mass is from the carriers' mean squared speed in those bands, by Boltzmann's weights. Their kT is set to two fifths of the phonons' energy, so that a parabolic band's current would be carried at that energy.", "For the coupling and the range of masses, a band is taken as a parabola in each direction, which understates α and the polaron's mass where it flattens further out. Where it doesn't reach the phonons' energy, the parabola is fitted where it comes nearest to that, and is rough. In the coupling, a split-off band counts by its Boltzmann factor at 300 K, or is left out if it's over 0.04 eV away and flat in some direction. A polaron's mass is the conductivity mass times the factor that Feynman's whole solution gives for the ellipsoid that best fits its band."]}, "run_times": {"this_property": ["r²SCAN+rVV10 finite-difference Γ-point phonons with their ground state (21 atoms, 60 k-points): 15 min on 16 vCPUs (Intel Xeon).", "r²SCAN DFPT permittivity and Born charges with their ground state (21 atoms, 60 k-points, further k-points of its own for the field's response): 47 s on 16 vCPUs (Intel Xeon).", "r²SCAN+rVV10 single point with band energies, 4 runs (21 atoms, 40 k-points): from 11 s (bands at 15 k-points) to 50 s (bands at 189 k-points) on 16 vCPUs (Intel Xeon), summing to 2.0 min.", "r²SCAN+rVV10 single point with band energies (21 atoms, 40 k-points, bands at 190 k-points): 2.2 min on 4 vCPUs (Intel Xeon).", "Together these used 5.0 vCPU-hours."]}}